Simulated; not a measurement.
{"material": "AuZn on Ge(001)", "family": "metallic compounds on silicon and germanium", "design": {"semiconductor": "Ge", "face": "(001)", "contact": "AuZn"}, "name": "AuZn on Ge(001)", "semiconductor": "Ge", "semiconductor_face": "(001)", "contact": "AuZn", "contact_structure": "relaxed from COD 1510322", "contact_space_group": "Pm-3m", "spin": "none, so any magnetic order is left out", "terminating_element": null, "segregated_element": null, "method": "Periodic cells of alternating semiconductor and contact, each with two interfaces and its own orientation of the contact, which takes the strain. The learned potential PET-MAD chose each cell's endings and arrangement. Our DFT code then relaxed all but the semiconductor's middle in r²SCAN (PAW, 480 eV). A barrier joins r²SCAN's Fermi level to the bulk's HSE06 band edges through the electrostatic potential in that middle, with spin–orbit coupling in the valence edge. It and the interface energy are means of the cell's two interfaces. The interface energy is against the bulk semiconductor and the strained contact, whose strain energy is the learned potential's, at the chemical potentials given, which are in the middle of any range that is left free, and against the pure element for any added atoms. That with no reservoir has each cell at the potentials that favour it least, of those that the two crystals allow. A relaxation has settled once its forces are under 0.12 eV/Å and the next step promises under 0.03 eV, or once they are under 0.35 eV/Å and two steps have gained under 0.03 eV.", "check_against_measurements": {"summary": "This method failed its comparison with measurements on such contacts. Against published barriers of 12 compound contacts on Si and Ge, half of them sputtered nitrides and most with one reading, it was 0.30 eV off (root mean square). The difference between two contacts was 0.36 eV off, which is worse than the 0.26 eV of predicting none, and had the right sign in only 7 of 18 pairs that differ by 0.2 eV or more. Three of the nitrides, including the worst miss, had an amorphous layer at the interface, which the calculation lacks, but it fails without them too. SiGe and interface energies are unchecked. So these values are this method's, and aren't known to be a real contact's.", "properties": {}}, "known_limit": "In the comparison with measurements, six of the seven contacts on Ge whose electron barriers were calculated under 0.35 eV measure 0.49 to 0.60 eV. So a low calculated electron barrier on Ge, or a high one for holes, is probably not a real contact's.", "notes": ["every interface is clean and at 0 K; the search lets the outer 3 to 4 Å of each crystal mix, which for a reactive metal can take up most or all of the contact, as that may be only 11 Å thick", "the search is short and can miss the lowest arrangement, and the barriers have no image lowering or band bending", "the k-mesh is shifted to leave out the zone's centre, so states at a band's very edge aren't sampled; a negative barrier means that the Fermi level lies in the band, and its size is rough", "VASP supplied the band edges' small steps from the k-mesh to the true extrema, and the spin–orbit shift"], "caution": "Some of these results are doubtful; see the notes after them.", "electron_barrier_eV": 0.68, "hole_barrier_eV": -0.03, "hse06_band_gap_eV": 0.65, "interface_energy_J_per_m2": 0.77, "interface_energy_with_no_reservoir_J_per_m2": 0.85, "values_are": "means over the cells", "cells_without_a_result": 0, "barrier_standard_error_eV": 0.08, "barrier_standard_error_is": "from the 0.14 eV by which such a contact's cells usually scatter", "chemical_potentials_against_the_elements_eV": {"Ge": 0.0, "Au": -0.22, "Zn": -0.22}, "cells": [{"contact_face": "(110)", "contact_strains_percent": [0.8, -5.0], "area_angstrom2": 80.5, "formula": "Au35Ge90Zn36", "electron_barrier_eV": 0.69, "hole_barrier_eV": -0.04, "interface_energy_J_per_m2": 0.71, "k_mesh": [4, 4, 1], "largest_force_eV_per_angstrom": 0.029, "relaxation_settled": true, "thickest_mixed_layer_angstrom": 0.0, "contact_atoms": 71, "contact_atoms_over_3.6_angstrom_from_the_semiconductors": 48, "structure_from_the_learned_potential": {"lattice_angstrom": [[4.013, 8.027, 0.0], [-8.027, 4.013, 0.0], [0.298, -2.73, 40.117]], "species": ["Zn", "Zn", "Zn", "Zn", "Zn", "Zn", "Au", "Au", "Au", "Au", "Au", "Au", "Au", "Zn", "Zn", "Au", "Au", "Au", "Zn", "Au", "Zn", "Zn", "Zn", "Ge", "Ge", "Ge", "Ge", "Ge", "Ge", "Ge", "Ge", "Ge", "Ge", "Ge", "Ge", "Ge", "Ge", "Ge", "Ge", "Ge", "Ge", "Ge", "Ge", "Ge", "Ge", "Ge", "Ge", "Ge", "Ge", "Ge", "Ge", "Ge", "Ge", "Ge", "Ge", "Ge", "Ge", "Ge", "Ge", "Ge", "Ge", "Ge", "Ge", "Ge", "Ge", "Ge", "Ge", "Ge", "Ge", "Ge", "Ge", "Ge", "Ge", "Ge", "Ge", "Ge", "Ge", "Ge", "Ge", "Ge", "Ge", "Ge", "Ge", "Ge", "Ge", "Ge", "Ge", "Ge", "Ge", "Ge", "Ge", "Ge", "Ge", "Ge", "Ge", "Ge", "Ge", "Ge", "Ge", "Ge", "Ge", "Ge", "Ge", "Ge", "Ge", "Ge", "Ge", "Ge", "Ge", "Ge", "Ge", "Ge", "Ge", "Au", "Au", "Zn", "Zn", "Zn", "Zn", "Au", "Au", "Zn", "Zn", "Au", "Au", "Au", "Au", "Au", "Au", "Zn", "Au", "Au", "Zn", "Zn", "Zn", "Zn", "Zn", "Au", "Zn", "Au", "Zn", "Au", "Zn", "Au", "Zn", "Au", "Zn", "Au", "Zn", "Au", "Zn", "Au", "Zn", "Au", "Zn", "Au", "Zn", "Au", "Zn", "Au", "Zn"], "cartesian_positions_angstrom": [[-6.67, 5.279, -17.352], [-1.358, 2.608, -17.34], [-4.048, 3.959, -17.356], [-2.002, 7.926, -17.105], [0.661, 6.634, -16.976], [-4.74, 9.304, -16.993], [1.026, 4.039, -17.356], [2.965, 7.91, -17.174], [-2.391, 10.62, -17.123], [0.294, 9.363, -17.166], [-4.329, 6.603, -17.454], [-1.667, 5.226, -17.515], [0.056, 2.082, -15.109], [-5.612, 7.323, -15.141], [1.746, 8.748, -14.954], [-5.453, 4.673, -14.992], [-2.497, 3.416, -15.004], [-3.34, 8.634, -14.824], [-3.745, 11.294, -14.884], [-0.617, 7.492, -14.807], [-0.236, 4.867, -15.023], [-1.098, 10.079, -14.781], [-2.842, 6.032, -15.142], [-3.961, 4.022, -13.001], [3.307, 8.018, -12.736], [0.727, 4.035, -12.837], [-4.672, 8.07, -12.716], [0.674, 8.007, -12.65], [-4.036, 6.003, -11.483], [0.014, 2.035, -11.476], [-3.964, 2.062, -11.449], [0.149, 5.974, -11.34], [-4.158, 10.056, -11.318], [-1.987, 6.049, -10.069], [-2.015, 10.02, -10.061], [-1.975, 2.125, -9.972], [-6.021, 5.929, -9.99], [2.003, 6.016, -9.758], [-1.999, 8.032, -8.594], [-6.022, 3.955, -8.549], [-1.996, 4.098, -8.54], [-6.019, 7.942, -8.496], [2.017, 8.117, -8.505], [-4.011, 4.018, -7.124], [-3.992, 8.002, -7.117], [-0.01, 8.058, -7.119], [0.012, 0.006, -7.097], [-0.003, 4.016, -7.092], [-0.001, 10.048, -5.681], [-4.009, 6.012, -5.68], [-4.014, 10.022, -5.69], [0.0, 2.01, -5.672], [0.004, 6.04, -5.689], [2.007, 6.02, -4.257], [-2.007, 2.007, -4.257], [-2.007, 6.02, -4.257], [-2.007, 10.033, -4.257], [-6.02, 6.02, -4.257], [2.007, 8.027, -2.838], [-2.007, 4.013, -2.838], [-2.007, 8.027, -2.838], [-6.02, 4.013, -2.838], [-6.02, 8.027, -2.838], [-4.013, 8.027, -1.419], [0.0, 0.0, -1.419], [0.0, 4.013, -1.419], [0.0, 8.027, -1.419], [-4.013, 4.013, -1.419], [-4.013, 10.033, 0.0], [0.0, 2.007, 0.0], [0.0, 6.02, 0.0], [0.0, 10.033, 0.0], [-4.013, 6.02, 0.0], [-2.007, 6.02, 1.419], [-2.007, 10.033, 1.419], [-6.02, 6.02, 1.419], [2.007, 6.02, 1.419], [-2.007, 2.007, 1.419], [-2.007, 8.027, 2.838], [-6.02, 4.013, 2.838], [-6.02, 8.027, 2.838], [2.007, 8.027, 2.838], [-2.007, 4.013, 2.838], [0.0, 4.013, 4.257], [0.0, 8.027, 4.257], [-4.013, 4.013, 4.257], [-4.013, 8.027, 4.257], [0.0, 0.0, 4.257], [0.011, 6.009, 5.687], [0.003, 10.036, 5.678], [-4.021, 6.017, 5.676], [-4.031, 10.042, 5.689], [-0.004, 2.007, 5.688], [-2.012, 10.094, 7.081], [-2.009, 5.946, 7.08], [-6.023, 6.094, 7.111], [-2.013, 1.939, 7.118], [2.0, 6.015, 7.164], [-2.021, 8.014, 8.38], [-6.019, 4.11, 8.523], [-2.006, 3.918, 8.542], [1.972, 8.001, 8.632], [-6.001, 8.048, 8.643], [-3.887, 7.982, 9.959], [-0.149, 8.032, 9.941], [-4.017, 4.027, 9.988], [-8.005, 4.036, 9.999], [-0.028, 4.005, 10.038], [-3.379, 10.02, 11.274], [-0.655, 6.04, 11.338], [-3.282, 5.993, 11.39], [-0.732, 10.052, 11.31], [0.012, 1.999, 11.487], [-4.644, 9.526, 13.487], [0.65, 6.598, 13.504], [-4.352, 6.85, 13.604], [0.219, 9.292, 13.506], [1.15, 4.035, 13.792], [2.9, 8.075, 13.475], [-1.55, 2.631, 13.394], [-6.558, 5.433, 13.485], [-1.621, 5.266, 13.832], [-2.26, 10.752, 13.613], [-3.992, 4.126, 13.396], [-2.035, 7.975, 14.056], [-5.696, 7.212, 16.114], [-0.308, 4.58, 16.13], [1.6, 8.668, 15.771], [-3.72, 11.393, 15.802], [1.999, 5.959, 15.946], [-3.024, 6.015, 16.126], [-1.067, 9.944, 15.987], [-0.066, 1.979, 15.713], [-2.715, 3.334, 15.714], [-5.316, 4.6, 15.71], [-0.584, 7.213, 16.102], [-3.519, 8.736, 16.071], [0.6, 6.484, 18.412], [2.919, 7.855, 18.106], [-1.407, 2.536, 18.067], [0.939, 3.812, 18.433], [-2.079, 7.902, 18.316], [0.301, 9.174, 18.144], [-4.093, 3.849, 18.018], [-1.768, 5.209, 18.435], [-4.789, 9.202, 18.391], [-2.489, 10.566, 18.202], [-6.78, 5.162, 18.036], [-4.42, 6.514, 18.447], [-0.309, 4.67, 20.749], [2.013, 6.04, 20.684], [1.679, 8.692, 20.387], [0.049, 1.997, 20.346], [-3.018, 6.04, 20.767], [-0.693, 7.381, 20.658], [-0.961, 10.065, 20.384], [-2.655, 3.386, 20.343], [-5.668, 7.369, 20.731], [-3.298, 8.712, 20.644], [-3.668, 11.379, 20.56], [-5.348, 4.705, 20.362]]}, "structure_relaxed_in_r2scan": {"lattice_angstrom": [[4.013, 8.027, 0.0], [-8.027, 4.013, 0.0], [0.322, -2.546, 39.951]], "species": ["Zn", "Zn", "Zn", "Zn", "Zn", "Zn", "Au", "Au", "Au", "Au", "Au", "Au", "Au", "Zn", "Zn", "Au", "Au", "Au", "Zn", "Au", "Zn", "Zn", "Zn", "Ge", "Ge", "Ge", "Ge", "Ge", "Ge", "Ge", "Ge", "Ge", "Ge", "Ge", "Ge", "Ge", "Ge", "Ge", "Ge", "Ge", "Ge", "Ge", "Ge", "Ge", "Ge", "Ge", "Ge", "Ge", "Ge", "Ge", "Ge", "Ge", "Ge", "Ge", "Ge", "Ge", "Ge", "Ge", "Ge", "Ge", "Ge", "Ge", "Ge", "Ge", "Ge", "Ge", "Ge", "Ge", "Ge", "Ge", "Ge", "Ge", "Ge", "Ge", "Ge", "Ge", "Ge", "Ge", "Ge", "Ge", "Ge", "Ge", "Ge", "Ge", "Ge", "Ge", "Ge", "Ge", "Ge", "Ge", "Ge", "Ge", "Ge", "Ge", "Ge", "Ge", "Ge", "Ge", "Ge", "Ge", "Ge", "Ge", "Ge", "Ge", "Ge", "Ge", "Ge", "Ge", "Ge", "Ge", "Ge", "Ge", "Ge", "Au", "Au", "Zn", "Zn", "Zn", "Zn", "Au", "Au", "Zn", "Zn", "Au", "Au", "Au", "Au", "Au", "Au", "Zn", "Au", "Au", "Zn", "Zn", "Zn", "Zn", "Zn", "Au", "Zn", "Au", "Zn", "Au", "Zn", "Au", "Zn", "Au", "Zn", "Au", "Zn", "Au", "Zn", "Au", "Zn", "Au", "Zn", "Au", "Zn", "Au", "Zn", "Au", "Zn"], "cartesian_positions_angstrom": [[-6.622, 5.232, -17.206], [-1.372, 2.571, -17.172], [-4.085, 3.925, -17.193], [-1.981, 7.896, -17.033], [0.718, 6.577, -16.896], [-4.804, 9.311, -16.88], [1.038, 3.969, -17.315], [2.966, 7.907, -17.194], [-2.426, 10.567, -17.082], [0.277, 9.338, -17.198], [-4.277, 6.56, -17.35], [-1.659, 5.177, -17.389], [0.065, 2.071, -14.995], [-5.588, 7.221, -15.099], [1.742, 8.78, -14.983], [-5.582, 4.532, -14.838], [-2.432, 3.474, -14.868], [-3.344, 8.586, -14.806], [-3.882, 11.2, -14.884], [-0.58, 7.497, -14.785], [-0.147, 4.879, -14.986], [-1.073, 10.031, -14.786], [-2.803, 6.026, -15.056], [-3.979, 4.043, -12.939], [3.264, 8.057, -12.72], [0.748, 4.044, -12.789], [-4.675, 8.073, -12.689], [0.664, 8.025, -12.625], [-4.043, 6.03, -11.439], [0.008, 2.052, -11.45], [-3.961, 2.066, -11.422], [0.129, 5.992, -11.325], [-4.148, 10.072, -11.33], [-1.995, 6.053, -10.036], [-2.014, 10.04, -10.045], [-1.972, 2.135, -9.956], [-6.032, 5.934, -9.971], [2.004, 6.031, -9.774], [-2.003, 8.046, -8.587], [-6.028, 3.971, -8.533], [-1.996, 4.094, -8.522], [-6.019, 7.958, -8.509], [2.017, 8.121, -8.513], [-4.014, 4.023, -7.113], [-3.996, 8.01, -7.119], [-0.009, 8.064, -7.122], [0.005, 0.01, -7.093], [0.003, 4.022, -7.09], [-0.002, 10.05, -5.68], [-4.012, 6.02, -5.68], [-4.017, 10.027, -5.69], [0.0, 2.014, -5.672], [0.006, 6.043, -5.69], [2.007, 6.02, -4.257], [-2.007, 2.007, -4.257], [-2.007, 6.02, -4.257], [-2.007, 10.033, -4.257], [-6.02, 6.02, -4.257], [2.007, 8.027, -2.838], [-2.007, 4.013, -2.838], [-2.007, 8.027, -2.838], [-6.02, 4.013, -2.838], [-6.02, 8.027, -2.838], [-4.013, 8.027, -1.419], [0.0, 0.0, -1.419], [0.0, 4.013, -1.419], [0.0, 8.027, -1.419], [-4.013, 4.013, -1.419], [-4.013, 10.033, 0.0], [0.0, 2.007, 0.0], [0.0, 6.02, 0.0], [0.0, 10.033, 0.0], [-4.013, 6.02, 0.0], [-2.007, 6.02, 1.419], [-2.007, 10.033, 1.419], [-6.02, 6.02, 1.419], [2.007, 6.02, 1.419], [-2.007, 2.007, 1.419], [-2.007, 8.027, 2.838], [-6.02, 4.013, 2.838], [-6.02, 8.027, 2.838], [2.007, 8.027, 2.838], [-2.007, 4.013, 2.838], [0.0, 4.013, 4.257], [0.0, 8.027, 4.257], [-4.013, 4.013, 4.257], [-4.013, 8.027, 4.257], [0.0, 0.0, 4.257], [0.014, 6.004, 5.694], [-0.002, 10.032, 5.679], [-4.013, 6.016, 5.676], [-4.027, 10.042, 5.693], [0.001, 2.004, 5.681], [-2.011, 10.077, 7.098], [-2.005, 5.939, 7.091], [-6.016, 6.071, 7.103], [-2.008, 1.934, 7.102], [2.009, 6.004, 7.163], [-2.014, 8.001, 8.4], [-6.02, 4.094, 8.522], [-1.999, 3.9, 8.53], [1.988, 8.0, 8.614], [-6.002, 8.023, 8.625], [-3.897, 7.965, 9.961], [-0.12, 8.025, 9.939], [-4.009, 3.999, 9.963], [-8.0, 4.01, 10.0], [-0.022, 3.984, 10.024], [-3.374, 10.0, 11.272], [-0.639, 6.019, 11.302], [-3.254, 5.956, 11.349], [-0.751, 10.043, 11.3], [0.006, 1.98, 11.48], [-4.599, 9.521, 13.488], [0.616, 6.522, 13.489], [-4.323, 6.815, 13.576], [0.21, 9.22, 13.509], [1.191, 4.018, 13.752], [2.849, 8.032, 13.505], [-1.591, 2.563, 13.348], [-6.546, 5.458, 13.466], [-1.657, 5.236, 13.789], [-2.27, 10.765, 13.645], [-4.001, 4.097, 13.321], [-2.043, 7.969, 14.024], [-5.697, 7.171, 16.054], [-0.304, 4.602, 16.047], [1.629, 8.724, 15.814], [-3.734, 11.449, 15.837], [2.0, 5.982, 15.833], [-2.985, 6.017, 16.099], [-1.102, 9.919, 15.996], [-0.062, 2.014, 15.687], [-2.743, 3.352, 15.645], [-5.306, 4.574, 15.655], [-0.545, 7.238, 16.007], [-3.549, 8.747, 15.971], [0.597, 6.531, 18.302], [2.919, 7.905, 18.163], [-1.404, 2.613, 18.028], [0.922, 3.844, 18.35], [-2.074, 7.945, 18.18], [0.329, 9.21, 18.174], [-4.109, 3.865, 17.954], [-1.764, 5.258, 18.401], [-4.832, 9.212, 18.222], [-2.526, 10.596, 18.21], [-6.773, 5.188, 18.056], [-4.395, 6.534, 18.391], [-0.309, 4.695, 20.692], [2.028, 6.08, 20.505], [1.653, 8.717, 20.45], [0.015, 2.046, 20.273], [-3.021, 6.126, 20.704], [-0.729, 7.437, 20.51], [-0.96, 10.126, 20.338], [-2.667, 3.439, 20.278], [-5.669, 7.43, 20.611], [-3.312, 8.791, 20.476], [-3.653, 11.466, 20.59], [-5.317, 4.745, 20.315]]}}, {"contact_face": "(100)", "contact_strains_percent": [0.8, 0.8], "area_angstrom2": 80.5, "formula": "Au32Ge95Zn38", "electron_barrier_eV": 0.65, "hole_barrier_eV": 0.0, "interface_energy_J_per_m2": 0.84, "k_mesh": [4, 4, 1], "largest_force_eV_per_angstrom": 0.086, "relaxation_settled": true, "thickest_mixed_layer_angstrom": 0.0, "contact_atoms": 70, "contact_atoms_over_3.6_angstrom_from_the_semiconductors": 54, "structure_from_the_learned_potential": {"lattice_angstrom": [[4.013, 8.027, 0.0], [-8.027, 4.013, 0.0], [-1.223, -1.665, 41.93]], "species": ["Zn", "Zn", "Zn", "Zn", "Zn", "Zn", "Zn", "Zn", "Au", "Au", "Au", "Au", "Au", "Au", "Au", "Au", "Zn", "Zn", "Zn", "Zn", "Zn", "Zn", "Zn", "Ge", "Ge", "Ge", "Ge", "Ge", "Ge", "Ge", "Ge", "Ge", "Ge", "Ge", "Ge", "Ge", "Ge", "Ge", "Ge", "Ge", "Ge", "Ge", "Ge", "Ge", "Ge", "Ge", "Ge", "Ge", "Ge", "Ge", "Ge", "Ge", "Ge", "Ge", "Ge", "Ge", "Ge", "Ge", "Ge", "Ge", "Ge", "Ge", "Ge", "Ge", "Ge", "Ge", "Ge", "Ge", "Ge", "Ge", "Ge", "Ge", "Ge", "Ge", "Ge", "Ge", "Ge", "Ge", "Ge", "Ge", "Ge", "Ge", "Ge", "Ge", "Ge", "Ge", "Ge", "Ge", "Ge", "Ge", "Ge", "Ge", "Ge", "Ge", "Ge", "Ge", "Ge", "Ge", "Ge", "Ge", "Ge", "Ge", "Ge", "Ge", "Ge", "Ge", "Ge", "Ge", "Ge", "Ge", "Ge", "Ge", "Ge", "Ge", "Ge", "Ge", "Ge", "Ge", "Zn", "Zn", "Zn", "Zn", "Zn", "Zn", "Zn", "Au", "Au", "Au", "Au", "Au", "Au", "Au", "Au", "Zn", "Zn", "Zn", "Zn", "Zn", "Zn", "Zn", "Zn", "Au", "Au", "Au", "Au", "Au", "Au", "Au", "Au", "Zn", "Zn", "Zn", "Zn", "Zn", "Zn", "Zn", "Zn", "Au", "Au", "Au", "Au", "Au", "Au", "Au", "Au"], "cartesian_positions_angstrom": [[-3.346, 10.708, -17.87], [-0.245, 1.28, -17.903], [-4.041, 3.591, -17.879], [-2.099, 7.594, -17.932], [-1.216, 4.169, -17.846], [-5.129, 6.594, -17.883], [0.604, 8.299, -17.807], [1.717, 5.266, -17.746], [-6.069, 4.614, -16.448], [-1.259, 9.708, -16.37], [-4.126, 8.526, -16.378], [-3.183, 5.668, -16.302], [-0.364, 6.204, -16.316], [-2.213, 2.122, -16.248], [0.764, 3.197, -16.18], [2.306, 6.732, -15.553], [-3.201, 10.657, -14.943], [-0.299, 0.96, -14.948], [-4.043, 3.587, -14.959], [-2.151, 7.632, -14.82], [0.513, 8.38, -14.822], [-1.456, 4.246, -14.786], [-5.647, 8.347, -14.214], [0.203, 4.072, -13.015], [-7.196, 4.01, -12.757], [-3.542, 8.015, -12.726], [-4.647, 4.029, -12.684], [-0.655, 8.049, -12.694], [0.103, 2.076, -11.524], [-0.041, 5.993, -11.46], [-3.883, 10.076, -11.358], [-3.995, 6.008, -11.346], [-0.156, 10.06, -11.327], [-1.99, 1.985, -10.114], [2.015, 6.078, -10.064], [-1.984, 5.929, -9.935], [-6.013, 6.107, -9.933], [-2.022, 10.038, -9.77], [2.025, 8.052, -8.598], [-1.995, 3.93, -8.554], [2.014, 4.102, -8.548], [-2.008, 7.958, -8.49], [-6.021, 4.085, -8.481], [0.028, 8.018, -7.123], [0.007, 4.019, -7.12], [3.997, 8.055, -7.103], [-3.995, 4.008, -7.101], [-4.021, 8.028, -7.093], [0.001, 10.024, -5.685], [-4.012, 6.017, -5.677], [-4.012, 10.046, -5.684], [0.0, 2.025, -5.678], [0.004, 6.02, -5.685], [2.007, 6.02, -4.257], [-2.007, 2.007, -4.257], [-2.007, 6.02, -4.257], [-2.007, 10.033, -4.257], [-6.02, 6.02, -4.257], [2.007, 8.027, -2.838], [-2.007, 4.013, -2.838], [-2.007, 8.027, -2.838], [-6.02, 4.013, -2.838], [-6.02, 8.027, -2.838], [-4.013, 8.027, -1.419], [0.0, 0.0, -1.419], [0.0, 4.013, -1.419], [0.0, 8.027, -1.419], [-4.013, 4.013, -1.419], [-4.013, 10.033, 0.0], [0.0, 2.007, 0.0], [0.0, 6.02, 0.0], [0.0, 10.033, 0.0], [-4.013, 6.02, 0.0], [-2.007, 6.02, 1.419], [-2.007, 10.033, 1.419], [-6.02, 6.02, 1.419], [2.007, 6.02, 1.419], [-2.007, 2.007, 1.419], [-2.007, 8.027, 2.838], [-6.02, 4.013, 2.838], [-6.02, 8.027, 2.838], [2.007, 8.027, 2.838], [-2.007, 4.013, 2.838], [0.0, 4.013, 4.257], [0.0, 8.027, 4.257], [-4.013, 4.013, 4.257], [-4.013, 8.027, 4.257], [0.0, 0.0, 4.257], [-0.012, 6.019, 5.685], [0.01, 10.032, 5.685], [-4.031, 6.019, 5.678], [-4.011, 10.033, 5.678], [0.001, 2.009, 5.687], [2.005, 6.002, 7.095], [-2.002, 10.045, 7.1], [-2.036, 5.993, 7.103], [-6.025, 6.018, 7.122], [-1.999, 2.027, 7.123], [-2.081, 8.015, 8.477], [2.077, 8.015, 8.49], [1.919, 4.01, 8.553], [-5.936, 4.016, 8.556], [-2.03, 4.021, 8.602], [-0.008, 7.996, 9.76], [-4.098, 8.017, 9.937], [-7.935, 4.021, 9.938], [-0.059, 4.005, 10.072], [-3.991, 4.02, 10.116], [-0.026, 9.86, 11.316], [-3.996, 10.035, 11.347], [-0.05, 6.139, 11.356], [0.022, 1.945, 11.468], [-4.084, 6.11, 11.533], [-2.015, 9.392, 12.684], [-2.04, 1.312, 12.689], [2.015, 6.49, 12.707], [-2.006, 6.846, 12.763], [-6.084, 6.206, 13.023], [1.664, 4.381, 14.195], [-6.245, 4.567, 14.812], [2.381, 7.805, 14.836], [-2.395, 2.468, 14.817], [-1.536, 10.008, 14.954], [-2.976, 5.742, 14.964], [-0.621, 6.782, 14.941], [-0.752, 4.258, 15.558], [-5.204, 6.809, 16.177], [-3.64, 10.818, 16.293], [-4.108, 3.817, 16.265], [-0.228, 1.57, 16.311], [-2.59, 8.004, 16.462], [1.476, 5.82, 16.4], [0.334, 8.714, 16.375], [0.703, 3.63, 17.749], [-2.291, 2.568, 17.803], [-4.597, 8.91, 17.899], [-6.178, 4.811, 17.836], [-1.49, 10.027, 17.876], [2.448, 7.795, 17.942], [-3.288, 5.852, 17.917], [-0.706, 6.676, 17.892], [-1.37, 4.547, 19.328], [-0.283, 1.678, 19.395], [-5.329, 6.867, 19.465], [-4.209, 3.809, 19.384], [0.382, 8.684, 19.4], [1.342, 5.741, 19.443], [-3.45, 10.927, 19.427], [-2.558, 8.024, 19.531], [-0.668, 6.692, 20.984], [0.586, 3.666, 20.972], [-4.592, 9.02, 20.996], [-3.298, 5.868, 20.987], [-2.405, 2.535, 20.947], [2.464, 7.719, 20.929], [-6.232, 4.843, 20.942], [-1.343, 9.964, 20.981], [-1.432, 4.555, 22.515], [-0.384, 1.642, 22.471], [-5.38, 6.926, 22.52], [-4.269, 3.869, 22.505], [0.498, 8.598, 22.539], [1.343, 5.696, 22.605], [-3.354, 10.946, 22.444], [-2.511, 8.047, 22.538]]}, "structure_relaxed_in_r2scan": {"lattice_angstrom": [[4.013, 8.027, 0.0], [-8.027, 4.013, 0.0], [-1.219, -1.618, 41.763]], "species": ["Zn", "Zn", "Zn", "Zn", "Zn", "Zn", "Zn", "Zn", "Au", "Au", "Au", "Au", "Au", "Au", "Au", "Au", "Zn", "Zn", "Zn", "Zn", "Zn", "Zn", "Zn", "Ge", "Ge", "Ge", "Ge", "Ge", "Ge", "Ge", "Ge", "Ge", "Ge", "Ge", "Ge", "Ge", "Ge", "Ge", "Ge", "Ge", "Ge", "Ge", "Ge", "Ge", "Ge", "Ge", "Ge", "Ge", "Ge", "Ge", "Ge", "Ge", "Ge", "Ge", "Ge", "Ge", "Ge", "Ge", "Ge", "Ge", "Ge", "Ge", "Ge", "Ge", "Ge", "Ge", "Ge", "Ge", "Ge", "Ge", "Ge", "Ge", "Ge", "Ge", "Ge", "Ge", "Ge", "Ge", "Ge", "Ge", "Ge", "Ge", "Ge", "Ge", "Ge", "Ge", "Ge", "Ge", "Ge", "Ge", "Ge", "Ge", "Ge", "Ge", "Ge", "Ge", "Ge", "Ge", "Ge", "Ge", "Ge", "Ge", "Ge", "Ge", "Ge", "Ge", "Ge", "Ge", "Ge", "Ge", "Ge", "Ge", "Ge", "Ge", "Ge", "Ge", "Ge", "Ge", "Zn", "Zn", "Zn", "Zn", "Zn", "Zn", "Zn", "Au", "Au", "Au", "Au", "Au", "Au", "Au", "Au", "Zn", "Zn", "Zn", "Zn", "Zn", "Zn", "Zn", "Zn", "Au", "Au", "Au", "Au", "Au", "Au", "Au", "Au", "Zn", "Zn", "Zn", "Zn", "Zn", "Zn", "Zn", "Zn", "Au", "Au", "Au", "Au", "Au", "Au", "Au", "Au"], "cartesian_positions_angstrom": [[-3.365, 10.729, -17.777], [-0.235, 1.165, -17.781], [-4.002, 3.533, -17.783], [-2.119, 7.576, -17.788], [-1.247, 4.173, -17.723], [-5.109, 6.633, -17.84], [0.543, 8.338, -17.713], [1.667, 5.129, -17.735], [-5.948, 4.639, -16.354], [-1.344, 9.719, -16.331], [-4.215, 8.582, -16.234], [-3.178, 5.681, -16.197], [-0.302, 6.155, -16.197], [-2.144, 2.125, -16.126], [0.788, 3.149, -16.189], [2.412, 7.117, -16.126], [-3.275, 10.686, -14.909], [-0.209, 1.023, -14.846], [-4.004, 3.485, -14.911], [-2.107, 7.647, -14.792], [0.527, 8.374, -14.836], [-1.438, 4.222, -14.731], [-5.753, 8.234, -14.191], [0.153, 4.096, -12.916], [-7.209, 4.01, -12.704], [-3.571, 8.007, -12.737], [-4.669, 4.012, -12.667], [-0.593, 8.038, -12.686], [0.075, 2.074, -11.475], [-0.034, 6.015, -11.398], [-3.899, 10.052, -11.354], [-4.011, 5.996, -11.357], [-0.145, 10.054, -11.319], [-2.002, 1.977, -10.072], [2.02, 6.072, -10.023], [-2.006, 5.936, -9.927], [-6.016, 6.093, -9.932], [-2.026, 10.023, -9.783], [2.025, 8.046, -8.567], [-2.007, 3.941, -8.539], [2.011, 4.081, -8.538], [-2.022, 7.958, -8.49], [-6.024, 4.071, -8.492], [0.016, 8.015, -7.119], [0.001, 4.016, -7.116], [4.002, 8.053, -7.097], [-4.006, 4.004, -7.097], [-4.026, 8.026, -7.085], [-0.002, 10.021, -5.683], [-4.014, 6.014, -5.675], [-4.013, 10.045, -5.683], [0.001, 2.022, -5.674], [0.001, 6.018, -5.684], [2.007, 6.02, -4.257], [-2.007, 2.007, -4.257], [-2.007, 6.02, -4.257], [-2.007, 10.033, -4.257], [-6.02, 6.02, -4.257], [2.007, 8.027, -2.838], [-2.007, 4.013, -2.838], [-2.007, 8.027, -2.838], [-6.02, 4.013, -2.838], [-6.02, 8.027, -2.838], [-4.013, 8.027, -1.419], [0.0, 0.0, -1.419], [0.0, 4.013, -1.419], [0.0, 8.027, -1.419], [-4.013, 4.013, -1.419], [-4.013, 10.033, 0.0], [0.0, 2.007, 0.0], [0.0, 6.02, 0.0], [0.0, 10.033, 0.0], [-4.013, 6.02, 0.0], [-2.007, 6.02, 1.419], [-2.007, 10.033, 1.419], [-6.02, 6.02, 1.419], [2.007, 6.02, 1.419], [-2.007, 2.007, 1.419], [-2.007, 8.027, 2.838], [-6.02, 4.013, 2.838], [-6.02, 8.027, 2.838], [2.007, 8.027, 2.838], [-2.007, 4.013, 2.838], [0.0, 4.013, 4.257], [0.0, 8.027, 4.257], [-4.013, 4.013, 4.257], [-4.013, 8.027, 4.257], [0.0, 0.0, 4.257], [-0.006, 6.02, 5.687], [0.017, 10.031, 5.687], [-4.023, 6.02, 5.677], [-4.005, 10.033, 5.678], [0.005, 2.008, 5.688], [2.013, 6.007, 7.095], [-1.994, 10.043, 7.1], [-2.027, 6.003, 7.104], [-6.016, 6.021, 7.119], [-1.99, 2.02, 7.128], [-2.064, 8.022, 8.492], [2.084, 8.012, 8.506], [1.944, 4.014, 8.549], [-5.937, 4.016, 8.546], [-2.018, 4.026, 8.585], [0.007, 8.006, 9.784], [-4.079, 8.029, 9.942], [-7.924, 4.018, 9.943], [-0.04, 4.016, 10.048], [-3.977, 4.017, 10.089], [-0.019, 9.882, 11.326], [-3.972, 10.036, 11.362], [-0.022, 6.135, 11.36], [0.022, 1.962, 11.443], [-4.067, 6.101, 11.496], [-1.996, 9.381, 12.691], [-2.018, 1.351, 12.683], [2.04, 6.523, 12.702], [-1.994, 6.838, 12.732], [-6.07, 6.193, 12.968], [1.737, 4.347, 14.154], [-6.205, 4.586, 14.796], [2.354, 7.845, 14.842], [-2.406, 2.421, 14.851], [-1.477, 10.024, 14.944], [-3.024, 5.793, 14.908], [-0.66, 6.718, 14.939], [-1.031, 4.301, 15.966], [-5.191, 6.827, 16.159], [-3.668, 10.81, 16.224], [-4.095, 3.847, 16.194], [-0.161, 1.574, 16.263], [-2.626, 8.06, 16.409], [1.426, 5.756, 16.29], [0.304, 8.638, 16.357], [0.81, 3.569, 17.743], [-2.31, 2.482, 17.716], [-4.625, 8.947, 17.883], [-6.155, 4.832, 17.774], [-1.48, 10.026, 17.804], [2.451, 7.744, 17.871], [-3.308, 5.891, 17.882], [-0.763, 6.66, 17.838], [-1.386, 4.486, 19.224], [-0.318, 1.646, 19.358], [-5.298, 6.885, 19.472], [-4.229, 3.824, 19.284], [0.395, 8.673, 19.345], [1.246, 5.722, 19.366], [-3.381, 10.977, 19.364], [-2.555, 8.056, 19.503], [-0.69, 6.727, 20.942], [0.558, 3.603, 20.934], [-4.613, 9.108, 20.889], [-3.262, 5.85, 20.896], [-2.455, 2.563, 20.864], [2.439, 7.658, 20.835], [-6.228, 4.895, 20.934], [-1.29, 9.975, 20.945], [-1.452, 4.574, 22.43], [-0.502, 1.581, 22.379], [-5.302, 7.01, 22.445], [-4.262, 3.906, 22.457], [0.562, 8.608, 22.506], [1.27, 5.677, 22.498], [-3.327, 10.966, 22.366], [-2.52, 8.072, 22.459]]}}, {"contact_face": "(100)", "contact_strains_percent": [-5.0, -5.0], "area_angstrom2": 80.5, "formula": "Au40Ge90Zn36", "electron_barrier_eV": 0.71, "hole_barrier_eV": -0.06, "interface_energy_J_per_m2": 0.76, "k_mesh": [4, 4, 1], "largest_force_eV_per_angstrom": 0.045, "relaxation_settled": true, "thickest_mixed_layer_angstrom": 0.0, "contact_atoms": 76, "contact_atoms_over_3.6_angstrom_from_the_semiconductors": 59, "structure_from_the_learned_potential": {"lattice_angstrom": [[4.013, 8.027, 0.0], [-8.027, 4.013, 0.0], [2.68, 3.462, 41.669]], "species": ["Zn", "Zn", "Zn", "Zn", "Zn", "Zn", "Zn", "Zn", "Zn", "Au", "Au", "Au", "Au", "Au", "Au", "Ge", "Ge", "Ge", "Ge", "Ge", "Ge", "Ge", "Ge", "Ge", "Ge", "Ge", "Ge", "Ge", "Ge", "Ge", "Ge", "Ge", "Ge", "Ge", "Ge", "Ge", "Ge", "Ge", "Ge", "Ge", "Ge", "Ge", "Ge", "Ge", "Ge", "Ge", "Ge", "Ge", "Ge", "Ge", "Ge", "Ge", "Ge", "Ge", "Ge", "Ge", "Ge", "Ge", "Ge", "Ge", "Ge", "Ge", "Ge", "Ge", "Ge", "Ge", "Ge", "Ge", "Ge", "Ge", "Ge", "Ge", "Ge", "Ge", "Ge", "Ge", "Ge", "Ge", "Ge", "Ge", "Ge", "Ge", "Ge", "Ge", "Ge", "Ge", "Ge", "Ge", "Ge", "Ge", "Ge", "Ge", "Ge", "Ge", "Ge", "Ge", "Ge", "Ge", "Ge", "Ge", "Ge", "Ge", "Ge", "Ge", "Ge", "Au", "Au", "Au", "Au", "Au", "Au", "Au", "Zn", "Zn", "Zn", "Zn", "Zn", "Zn", "Zn", "Zn", "Zn", "Au", "Au", "Au", "Au", "Au", "Au", "Au", "Au", "Au", "Zn", "Zn", "Zn", "Zn", "Zn", "Zn", "Zn", "Zn", "Zn", "Au", "Au", "Au", "Au", "Au", "Au", "Au", "Au", "Au", "Zn", "Zn", "Zn", "Zn", "Zn", "Zn", "Zn", "Zn", "Zn", "Au", "Au", "Au", "Au", "Au", "Au", "Au", "Au", "Au"], "cartesian_positions_angstrom": [[-3.34, 2.58, -16.316], [-0.656, 1.443, -16.319], [0.632, 4.051, -16.254], [-0.612, 8.017, -16.246], [-6.019, 4.039, -16.196], [-3.375, 9.268, -16.173], [-4.627, 6.802, -16.178], [1.84, 6.511, -16.175], [-1.831, 5.568, -16.179], [-3.924, 4.683, -14.885], [-4.085, 11.384, -14.884], [-1.39, 3.382, -14.702], [1.416, 8.687, -14.691], [-5.592, 8.573, -14.459], [-2.41, 7.509, -14.444], [0.357, 4.029, -13.04], [-0.328, 8.032, -13.033], [-7.272, 3.98, -12.649], [-4.74, 4.058, -12.65], [-4.01, 8.034, -12.586], [0.012, 6.029, -11.58], [0.147, 2.065, -11.486], [-0.121, 9.995, -11.479], [-4.102, 5.988, -11.253], [-3.903, 10.081, -11.252], [-1.994, 2.014, -10.171], [-1.96, 5.972, -10.034], [1.98, 6.082, -10.033], [-6.064, 6.074, -9.82], [-1.943, 9.99, -9.818], [2.008, 8.087, -8.615], [-1.994, 3.967, -8.614], [-1.982, 7.943, -8.507], [1.995, 4.108, -8.509], [-6.014, 4.019, -8.465], [0.033, 8.022, -7.116], [-0.021, 4.026, -7.117], [-3.975, 4.015, -7.112], [3.986, 8.034, -7.112], [-4.008, 8.031, -7.102], [0.005, 10.032, -5.688], [-4.011, 6.022, -5.682], [-4.015, 10.04, -5.681], [-0.004, 2.015, -5.688], [0.001, 6.023, -5.682], [2.007, 6.02, -4.257], [-2.007, 2.007, -4.257], [-2.007, 6.02, -4.257], [-2.007, 10.033, -4.257], [-6.02, 6.02, -4.257], [2.007, 8.027, -2.838], [-2.007, 4.013, -2.838], [-2.007, 8.027, -2.838], [-6.02, 4.013, -2.838], [-6.02, 8.027, -2.838], [-4.013, 8.027, -1.419], [0.0, 0.0, -1.419], [0.0, 4.013, -1.419], [0.0, 8.027, -1.419], [-4.013, 4.013, -1.419], [-4.013, 10.033, 0.0], [0.0, 2.007, 0.0], [0.0, 6.02, 0.0], [0.0, 10.033, 0.0], [-4.013, 6.02, 0.0], [-2.007, 6.02, 1.419], [-2.007, 10.033, 1.419], [-6.02, 6.02, 1.419], [2.007, 6.02, 1.419], [-2.007, 2.007, 1.419], [-2.007, 8.027, 2.838], [-6.02, 4.013, 2.838], [-6.02, 8.027, 2.838], [2.007, 8.027, 2.838], [-2.007, 4.013, 2.838], [0.0, 4.013, 4.257], [0.0, 8.027, 4.257], [-4.013, 4.013, 4.257], [-4.013, 8.027, 4.257], [0.0, 0.0, 4.257], [0.02, 6.015, 5.691], [0.026, 10.031, 5.686], [-4.015, 6.019, 5.677], [-4.046, 10.034, 5.683], [-0.026, 2.012, 5.688], [-2.013, 10.024, 7.039], [-6.039, 6.103, 7.078], [-1.995, 5.932, 7.084], [-2.004, 1.959, 7.181], [1.999, 6.068, 7.18], [-6.076, 4.055, 8.391], [-1.972, 7.972, 8.409], [1.968, 4.064, 8.606], [-1.974, 3.96, 8.612], [1.996, 8.027, 8.729], [-4.12, 3.962, 9.83], [-3.932, 8.046, 9.851], [-0.134, 7.974, 10.046], [-7.91, 4.057, 10.031], [0.0, 4.011, 10.146], [-4.06, 5.992, 11.175], [-3.304, 9.997, 11.218], [-0.766, 10.055, 11.239], [0.318, 1.999, 11.578], [-0.296, 6.018, 11.617], [-2.426, 5.509, 13.024], [-5.659, 6.454, 13.049], [1.391, 6.714, 13.355], [-1.365, 1.449, 13.335], [-3.918, 2.79, 13.471], [-4.051, 9.552, 13.531], [-1.404, 8.238, 13.641], [1.864, 4.499, 14.713], [-3.575, 7.276, 14.778], [-1.863, 3.62, 14.837], [-4.66, 4.834, 14.895], [-2.016, 10.349, 15.005], [-0.65, 6.049, 14.937], [0.633, 2.113, 14.921], [3.33, 7.576, 15.018], [0.766, 8.755, 15.038], [-3.947, 2.823, 16.667], [-1.323, 1.528, 16.786], [-6.687, 4.218, 16.643], [-1.324, 8.152, 16.717], [1.32, 6.758, 16.738], [-4.073, 9.403, 16.521], [-2.685, 5.535, 16.723], [0.038, 4.127, 16.621], [-5.338, 6.791, 16.838], [-4.635, 4.762, 18.449], [-1.988, 3.535, 18.472], [0.65, 2.17, 18.488], [-2.066, 10.161, 18.341], [0.687, 8.83, 18.417], [3.362, 7.41, 18.39], [-3.326, 7.569, 18.428], [-0.668, 6.107, 18.445], [2.041, 4.837, 18.452], [-4.031, 2.786, 20.169], [-1.345, 1.451, 20.196], [-6.681, 4.107, 20.083], [-1.319, 8.164, 20.117], [1.337, 6.817, 20.195], [-4.004, 9.471, 20.282], [-2.667, 5.536, 20.224], [0.034, 4.17, 20.218], [-5.318, 6.828, 20.141], [-4.676, 4.865, 21.894], [-2.013, 3.502, 21.882], [0.717, 2.095, 21.875], [-2.002, 10.111, 21.923], [0.646, 8.831, 21.911], [3.377, 7.492, 21.908], [-3.32, 7.482, 22.03], [-0.713, 6.188, 21.983], [2.062, 4.785, 21.983], [-4.011, 2.843, 23.552], [-1.327, 1.474, 23.657], [-6.656, 4.116, 23.583], [-1.287, 8.192, 23.753], [1.35, 6.864, 23.586], [-3.962, 9.519, 23.824], [-2.712, 5.459, 23.847], [0.01, 4.085, 23.566], [-5.38, 6.776, 23.736]]}, "structure_relaxed_in_r2scan": {"lattice_angstrom": [[4.013, 8.027, 0.0], [-8.027, 4.013, 0.0], [2.698, 3.476, 41.503]], "species": ["Zn", "Zn", "Zn", "Zn", "Zn", "Zn", "Zn", "Zn", "Zn", "Au", "Au", "Au", "Au", "Au", "Au", "Ge", "Ge", "Ge", "Ge", "Ge", "Ge", "Ge", "Ge", "Ge", "Ge", "Ge", "Ge", "Ge", "Ge", "Ge", "Ge", "Ge", "Ge", "Ge", "Ge", "Ge", "Ge", "Ge", "Ge", "Ge", "Ge", "Ge", "Ge", "Ge", "Ge", "Ge", "Ge", "Ge", "Ge", "Ge", "Ge", "Ge", "Ge", "Ge", "Ge", "Ge", "Ge", "Ge", "Ge", "Ge", "Ge", "Ge", "Ge", "Ge", "Ge", "Ge", "Ge", "Ge", "Ge", "Ge", "Ge", "Ge", "Ge", "Ge", "Ge", "Ge", "Ge", "Ge", "Ge", "Ge", "Ge", "Ge", "Ge", "Ge", "Ge", "Ge", "Ge", "Ge", "Ge", "Ge", "Ge", "Ge", "Ge", "Ge", "Ge", "Ge", "Ge", "Ge", "Ge", "Ge", "Ge", "Ge", "Ge", "Ge", "Ge", "Au", "Au", "Au", "Au", "Au", "Au", "Au", "Zn", "Zn", "Zn", "Zn", "Zn", "Zn", "Zn", "Zn", "Zn", "Au", "Au", "Au", "Au", "Au", "Au", "Au", "Au", "Au", "Zn", "Zn", "Zn", "Zn", "Zn", "Zn", "Zn", "Zn", "Zn", "Au", "Au", "Au", "Au", "Au", "Au", "Au", "Au", "Au", "Zn", "Zn", "Zn", "Zn", "Zn", "Zn", "Zn", "Zn", "Zn", "Au", "Au", "Au", "Au", "Au", "Au", "Au", "Au", "Au"], "cartesian_positions_angstrom": [[-3.351, 2.579, -16.24], [-0.652, 1.456, -16.235], [0.624, 4.051, -16.199], [-0.628, 7.99, -16.197], [-6.026, 4.048, -16.056], [-3.387, 9.259, -16.106], [-4.632, 6.784, -16.132], [1.79, 6.508, -16.14], [-1.808, 5.553, -16.155], [-3.873, 4.714, -14.824], [-4.149, 11.358, -14.82], [-1.391, 3.376, -14.632], [1.392, 8.689, -14.64], [-5.552, 8.594, -14.437], [-2.447, 7.448, -14.414], [0.4, 4.038, -13.025], [-0.376, 8.026, -13.009], [-7.252, 3.992, -12.639], [-4.743, 4.049, -12.631], [-4.006, 8.039, -12.548], [0.011, 6.03, -11.579], [0.14, 2.06, -11.488], [-0.115, 9.998, -11.471], [-4.093, 5.977, -11.244], [-3.914, 10.096, -11.247], [-1.993, 2.013, -10.153], [-1.956, 5.972, -10.023], [1.976, 6.082, -10.022], [-6.063, 6.077, -9.822], [-1.948, 9.991, -9.82], [2.01, 8.084, -8.602], [-1.995, 3.969, -8.604], [-1.984, 7.95, -8.512], [1.995, 4.103, -8.512], [-6.015, 4.02, -8.472], [0.028, 8.026, -7.117], [-0.018, 4.023, -7.116], [-3.98, 4.017, -7.114], [3.991, 8.03, -7.111], [-4.009, 8.029, -7.106], [0.005, 10.034, -5.688], [-4.011, 6.021, -5.683], [-4.014, 10.037, -5.683], [-0.003, 2.014, -5.688], [0.001, 6.024, -5.683], [2.007, 6.02, -4.257], [-2.007, 2.007, -4.257], [-2.007, 6.02, -4.257], [-2.007, 10.033, -4.257], [-6.02, 6.02, -4.257], [2.007, 8.027, -2.838], [-2.007, 4.013, -2.838], [-2.007, 8.027, -2.838], [-6.02, 4.013, -2.838], [-6.02, 8.027, -2.838], [-4.013, 8.027, -1.419], [0.0, 0.0, -1.419], [0.0, 4.013, -1.419], [0.0, 8.027, -1.419], [-4.013, 4.013, -1.419], [-4.013, 10.033, 0.0], [0.0, 2.007, 0.0], [0.0, 6.02, 0.0], [0.0, 10.033, 0.0], [-4.013, 6.02, 0.0], [-2.007, 6.02, 1.419], [-2.007, 10.033, 1.419], [-6.02, 6.02, 1.419], [2.007, 6.02, 1.419], [-2.007, 2.007, 1.419], [-2.007, 8.027, 2.838], [-6.02, 4.013, 2.838], [-6.02, 8.027, 2.838], [2.007, 8.027, 2.838], [-2.007, 4.013, 2.838], [0.0, 4.013, 4.257], [0.0, 8.027, 4.257], [-4.013, 4.013, 4.257], [-4.013, 8.027, 4.257], [0.0, 0.0, 4.257], [0.016, 6.016, 5.693], [0.021, 10.033, 5.689], [-4.016, 6.019, 5.684], [-4.042, 10.031, 5.689], [-0.023, 2.008, 5.694], [-2.011, 10.02, 7.059], [-6.036, 6.09, 7.097], [-1.997, 5.937, 7.098], [-2.007, 1.961, 7.178], [1.996, 6.061, 7.176], [-6.068, 4.045, 8.414], [-1.973, 7.968, 8.427], [1.964, 4.06, 8.606], [-1.981, 3.958, 8.614], [1.992, 8.026, 8.712], [-4.108, 3.954, 9.866], [-3.944, 8.057, 9.86], [-0.126, 7.97, 10.068], [-7.924, 4.057, 10.035], [-0.005, 3.996, 10.159], [-4.051, 6.001, 11.179], [-3.321, 10.013, 11.224], [-0.796, 10.038, 11.254], [0.344, 1.995, 11.588], [-0.312, 5.995, 11.634], [-2.447, 5.534, 13.055], [-5.629, 6.494, 13.053], [1.403, 6.724, 13.335], [-1.35, 1.474, 13.344], [-3.895, 2.79, 13.471], [-4.073, 9.504, 13.521], [-1.414, 8.267, 13.573], [1.847, 4.501, 14.731], [-3.572, 7.285, 14.813], [-1.859, 3.646, 14.856], [-4.652, 4.834, 14.9], [-2.025, 10.368, 14.97], [-0.647, 6.083, 14.936], [0.657, 2.136, 14.928], [3.342, 7.567, 14.996], [0.762, 8.727, 15.027], [-3.955, 2.792, 16.665], [-1.318, 1.527, 16.729], [-6.686, 4.222, 16.622], [-1.32, 8.173, 16.705], [1.323, 6.752, 16.746], [-4.054, 9.427, 16.53], [-2.678, 5.542, 16.725], [0.036, 4.143, 16.613], [-5.319, 6.792, 16.862], [-4.64, 4.752, 18.418], [-1.983, 3.521, 18.439], [0.636, 2.198, 18.466], [-2.065, 10.165, 18.342], [0.716, 8.838, 18.414], [3.355, 7.42, 18.366], [-3.322, 7.57, 18.435], [-0.669, 6.104, 18.451], [2.038, 4.823, 18.449], [-4.024, 2.811, 20.115], [-1.318, 1.452, 20.161], [-6.689, 4.114, 20.046], [-1.316, 8.162, 20.104], [1.336, 6.824, 20.172], [-4.002, 9.478, 20.227], [-2.669, 5.526, 20.181], [0.013, 4.179, 20.194], [-5.324, 6.812, 20.121], [-4.674, 4.876, 21.846], [-2.014, 3.496, 21.82], [0.736, 2.1, 21.828], [-1.994, 10.111, 21.854], [0.633, 8.852, 21.849], [3.384, 7.484, 21.841], [-3.322, 7.476, 21.955], [-0.715, 6.19, 21.932], [2.055, 4.788, 21.919], [-4.012, 2.865, 23.47], [-1.322, 1.48, 23.524], [-6.646, 4.112, 23.51], [-1.298, 8.174, 23.666], [1.346, 6.874, 23.514], [-3.951, 9.506, 23.737], [-2.721, 5.485, 23.797], [0.018, 4.099, 23.508], [-5.377, 6.805, 23.664]]}}], "notes_on_the_results": {"notes": ["at hole barriers under 0.02 eV the Fermi level is inside r²SCAN's own valence band, whose holes may hold the barrier up", "the search could add or remove atoms at the chemical potentials given, as if from a reservoir, and the interface energy includes what that gained; had the two crystals been their only source, with pure elements left over, the same cells would give 0.85 J/m², or less if those elements reacted in turn"]}, "run_times": ["structure search with the learned potential PET-MAD, 3 runs (161 to 166 atoms): 497 to 666 s each on 16 vCPUs (AMD EPYC).", "r²SCAN relaxation in our DFT code, 3 runs (161 to 166 atoms): 234 to 429 s each on 16 vCPUs (AMD EPYC).", "r²SCAN single point in our DFT code (161 atoms): 611 s on 60 vCPUs (AMD EPYC).", "r²SCAN single point in our DFT code, 2 runs (165 to 166 atoms): 216 to 400 s each on 60 vCPUs (AMD EPYC, Intel Xeon)."]}